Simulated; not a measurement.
{"formula": "La2Ni2Ga3", "space_group": "C2/m", "property": "orbital make-up of the electronic states", "method": {"name": "r²SCAN, with Löwdin's projections of the states", "program": "our DFT code", "known_error": "In our tests on 61 crystals, our DFT code and VASP agreed within 0.05 eV on a centre and 1 point on a share nine times in ten, but another choice of orbitals often changes a share by 10 to 60% of itself, and typically moves a centre by 0.1 eV, or by 0.3 for an early metal's d and 0.7 for a metal's p."}, "notes": ["Our DFT code projects the states on free atoms' orbitals, made orthogonal by Löwdin's method, and our own script averages over energy, so counts and shares are approximate.", "A shell's centre is the mean energy of the middle 80% of its filled states, over all its element's atoms, and its marks are the means around their 10% and 90% points. Its count includes its share of the bonds, so a formally empty shell has one too.", "Energies are from the Fermi level, and states are counted down to −12 eV, or −17 for La 5d, Ga 4s and Ga 4p. A shell may have gaps between its marks, so its centre is a mean and needn't be a level. Weight in a distant band can pull a mark far out, and the centre too.", "Densities of states are of both spins, and are converged to about 5%, except beside narrow peaks and in dips. Those at the Fermi level are averaged over about 0.1 eV, so beside a steep edge they take in its tail.", "The rest of the states lies in shells that aren't named, such as most elements' outer s, or in no orbital, as between the atoms. Most metals' empty p shells aren't projected on, so their neighbours' counts and shares take in part of that weight.", "The d shell of La is wide enough to take in part of the neighbours' states, so its weight in the filled states and at the Fermi level can be too high.", "The f shell of La is empty in the free atom, so its count is mixed in from other states, and its weight in the filled states and at the Fermi level depends much on the projection."], "values": {"filled_shells": {"La 5d": {"electrons_per_atom": 2.3, "centre_eV": -2.05, "lower_mark_eV": -6.2, "upper_mark_eV": -0.3}, "La 4f": {"electrons_per_atom": 0.2, "centre_eV": -1.47, "lower_mark_eV": -3.9, "upper_mark_eV": -0.2}, "Ni 3d": {"electrons_per_atom": 8.8, "centre_eV": -1.92, "lower_mark_eV": -2.9, "upper_mark_eV": -1.0}, "Ga 4s": {"electrons_per_atom": 1.1, "centre_eV": -6.66, "lower_mark_eV": -9.0, "upper_mark_eV": -2.7}, "Ga 4p": {"electrons_per_atom": 2.2, "centre_eV": -2.91, "lower_mark_eV": -7.1, "upper_mark_eV": -0.6}}, "states_at_the_fermi_level_per_eV_per_atom": 0.66, "mean_states_per_eV_per_atom_in_ranges_from_the_fermi_level": {"−1.5 to 0 eV": 0.8, "−0.3 to 0 eV": 0.64, "0 to 0.3 eV": 0.63, "0 to 1.5 eV": 0.63}, "shares_at_the_fermi_level_percent": {"La 5d": 42, "Ga 4p": 23, "Ni 3d": 20, "La 4f": 4, "Ga 4s": 2, "the rest": 8}, "states_at_the_fermi_level_per_eV_per_atom_of_its_element": {"La 5d": 0.98, "La 4f": 0.1, "Ni 3d": 0.47, "Ga 4s": 0.032, "Ga 4p": 0.35}}, "structure": {"cell": {"a": 10.868, "b": 4.066, "c": 7.102, "beta": 120.6}, "sites": [["La", "4i", 0.365, 0, 0.2289], ["Ni", "4i", 0.3685, 0, 0.797], ["Ga", "2a", 0, 0, 0], ["Ga", "4i", 0.1517, 0, 0.4366]], "relaxed_in": "r²SCAN", "starting_structure": "a calculated one from the Alexandria database"}, "ground_state": {"method": "r²SCAN", "program": "our DFT code", "energy_above_hull_meV_per_atom": 78, "magnetic_order": "none"}, "notes_on_the_results": {"notes": ["Within 1.5 eV of the Fermi level the density of states, per eV and atom and averaged over about 0.1 eV, is highest (1.53) at the lower end of that range. Within 1.5 eV of the Fermi level it is lowest (0.51) at +1.15 eV."]}, "run_times": {"this_property": ["Our DFT code, r²SCAN single point with density of states (7 atoms, 10×10×10 k-mesh, 19×19×19 k-mesh for the density of states): 77 s on 16 vCPUs (AMD EPYC)."]}}